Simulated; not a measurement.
{"formula": "KScSe2", "space_group": "R-3m", "property": "effective masses", "method": {"name": "r²SCAN+rVV10 without spin–orbit coupling or phonons, as the bare bands' conductivity masses, averaged over each edge's carriers at 300 K", "program": "The DFT code and BoltzTraP2 26.3.1", "known_error": "In our tests against HSE06 with spin–orbit coupling, r²SCAN's mean masses were 8% off for the electrons of 12 semiconductors and 13% off for the holes of nine, which were mostly too light."}, "notes": ["A carrier's mass is the harmonic mean over directions.", "The distance to the next band is the least at one k-point, among the states within 0.1 eV of the edge.", "Spin–orbit coupling splits a degenerate valence top, and can make the holes' density-of-states mass lighter.", "Coordinates of k are in the reciprocal axes of the conventional cell.", "The remaining notes are on the crystal's structure and ground state.", "The gap in r²SCAN+rVV10 is typically 20 to 30% too narrow, by our tests."], "values": {"electron_mass_mₑ": 0.72, "electron_masses_by_direction_mₑ": {"in the ab plane": 0.61, "along c": 1.1}, "electron_density_of_states_mass_mₑ": 1.9, "effective_density_of_conduction_states_at_300_K_per_cm3": 6.8e+19, "conduction_bottom_at": "zone-boundary point k = (0, 0.5, 1)", "distance_to_the_next_conduction_band_eV": 1.32, "hole_mass_mₑ": 0.59, "hole_masses_by_direction_mₑ": {"in the ab plane": 0.42, "along c": 3.4}, "hole_density_of_states_mass_mₑ": 1.2, "effective_density_of_valence_states_at_300_K_per_cm3": 3.5e+19, "valence_top_at": "Γ", "distance_to_the_next_valence_band_eV": 0.0}, "structure": {"cell": {"a": 3.975, "c": 22.521}, "sites": [["K", "3a", 0, 0, 0], ["Sc", "3b", 0, 0, 0.5], ["Se", "6c", 0, 0, 0.2325]], "relaxed_in": "r²SCAN+rVV10", "starting_structure": "a calculated one, made by putting other elements into a structure from the Materials Project or the Crystallography Open Database and relaxing it with the learned potential PET-OMat"}, "ground_state": {"method": "r²SCAN+rVV10", "program": "dft", "energy_above_hull_meV_per_atom": 0, "magnetic_order": "none"}, "notes_on_the_results": {"notes": ["Two bands meet at the valence top, to within 5 meV."]}, "run_times": {"this_property": ["r²SCAN+rVV10 single point with band energies, 6 runs (4 atoms, 100 k-points): from 5 s (bands at 66 k-points) to 10 s (bands at 249 k-points) on 4 vCPUs (AMD EPYC), summing to 48 s.", "BoltzTraP2, band interpolation and Boltzmann transport (4 atoms, 4 bands, 757 irreducible k-points): 49 s on 4 vCPUs (AMD EPYC).", "Together these used 6.5 vCPU-minutes."]}}